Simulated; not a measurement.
{"formula": "Cu2AuSi", "space_group": "Pmm2", "property": "Bader charges", "method": {"name": "r²SCAN, with Bader's analysis of the density", "program": "our DFT code", "known_error": "In our tests on over 100 crystals, our DFT code's and VASP's mean charges of an element differed by 0.01 e in the median, and by about 0.3 e at most, in perchlorates, where our DFT code's match a calculation with all the electrons."}, "notes": ["A Bader charge is not an oxidation state: in a salt it's usually smaller, and in an alloy it also counts how the atoms share the space.", "Our own script averages the atoms' charges, and gives any maximum of the density on a bond between two like atoms of a non-metal or metalloid to those atoms.", "Electrons between the atoms, as in an electride, count as an atom's unless the density has a maximum there.", "The values leave out spin–orbit coupling."], "structure": {"cell": {"a": 2.864, "b": 4.109, "c": 4.621}, "sites": [["Cu", "1a", 0, 0, 0], ["Cu", "1b", 0, 0.5, 0.3001], ["Au", "1c", 0.5, 0, 0.5122], ["Si", "1d", 0.5, 0.5, 0.8626]], "relaxed_in": "r²SCAN", "starting_structure": "a calculated one from the Alexandria database"}, "values": {"mean_charges_e": {"Cu": 0.16, "Au": -0.57, "Si": 0.25}, "mean_basin_volumes_Å3": {"Cu": 11.2, "Au": 18.3, "Si": 13.8}}, "ground_state": {"method": "r²SCAN", "program": "our DFT code", "energy_above_hull_meV_per_atom": 98, "magnetic_order": "none"}, "run_times": {"this_property": ["Our DFT code, r²SCAN single point with Bader charges (4 atoms, 3,740 k-points): 32 s on 4 vCPUs (AMD EPYC)."]}}